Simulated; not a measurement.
{"formula": "Ra2NiCl6", "space_group": "Fm-3m", "property": "orbital make-up of the electronic states", "method": {"name": "r²SCAN+U+rVV10 (U = 2.4 eV on Ni), with Löwdin's projections of the states", "program": "our DFT code", "known_error": "In our tests on eleven compounds of Cr to Ni, VASP's U, which acts on other orbitals than our DFT code's, gave the d states 1 to 9 points more of the valence edge, in one made the lowest empty state another band's, and moved the d states' centre up by up to 0.4 eV and the anion's p down by up to 0.6 in the five where those were compared, while another choice of orbitals often changes a share by 10 to 60% of itself."}, "notes": ["Our DFT code projects the states on free atoms' orbitals, made orthogonal by Löwdin's method, and our own script averages over energy, so counts and shares are approximate.", "A shell's centre is the mean energy of the middle 80% of its filled states, over all its element's atoms, and its marks are the means around their 10% and 90% points. Its count includes its share of the bonds, so a formally empty shell has one too.", "Energies are from the valence-band top, and states are counted down to −12 eV, or −17 for Cl 3p. A shell may have gaps between its marks, so its centre is a mean and needn't be a level. Weight in a distant band can pull a mark far out, and the centre too.", "The U lowers the filled states of the shell that it acts on and raises the empty ones, so these figures depend on its size.", "The shares of the highest filled and the lowest empty state are means over any states that are degenerate with them. Those within 0.3 eV can differ, since a flatter band nearby can outweigh that state.", "The rest of the states lies in shells that aren't named, such as most elements' outer s, or in no orbital, as between the atoms. Most metals' empty p shells aren't projected on, so their neighbours' counts and shares take in part of that weight.", "The empty d shell of Ra is projected on for the shares, and not for the counts.", "The d shell of Ra is wide enough to take in part of the neighbours' states, so its weight in the filled states can be too high.", "The values leave out spin–orbit coupling.", "The remaining notes are on the crystal's structure and ground state.", "Nearly all the compounds of Ra from which the hull is built are copies of like elements' compounds, so a missing competing phase is likelier than usual.", "In our tests on five chlorides and bromides, the gap in r²SCAN with a U was up to 1.5 eV too narrow.", "r²SCAN+U+rVV10 can choose the wrong magnetic order, or give one to a crystal that really has none."], "structure": {"cell": {"a": 9.686}, "sites": [["Ra", "8c", 0.25, 0.25, 0.25], ["Ni", "4a", 0, 0, 0], ["Cl", "24e", 0.246, 0, 0]], "relaxed_in": "r²SCAN+U+rVV10 (U = 2.4 eV on Ni)", "starting_structure": "a guess, made by putting other elements into a known structure and scaling its cell"}, "values": {"filled_shells": {"Ni 3d": {"electrons_per_atom": 8.3, "centre_eV": -3.02, "lower_mark_eV": -5.0, "upper_mark_eV": -1.3}, "Cl 3p": {"electrons_per_atom": 5.7, "centre_eV": -2.11, "lower_mark_eV": -3.8, "upper_mark_eV": -0.9}}, "shares_within_0.3_eV_of_the_valence_band_top_percent": {"Cl 3p": 84, "Ni 3d": 15, "the rest": 1}, "shares_within_0.3_eV_of_the_conduction_band_bottom_percent": {"Ni 3d": 80, "Cl 3p": 17, "the rest": 3}, "shares_of_the_highest_filled_state_percent": {"Cl 3p": 84, "Ni 3d": 15}, "shares_of_the_lowest_empty_state_percent": {"Ni 3d": 82, "Cl 3p": 14, "Ra 6d": 1, "the rest": 4}}, "ground_state": {"method": "r²SCAN+U+rVV10", "program": "our DFT code", "energy_above_hull_meV_per_atom": 0, "magnetic_order": "antiferromagnetic"}, "notes_on_the_results": {"notes": ["The remaining notes are on the crystal's structure and ground state.", "The crystal's relaxation began in space group P2_1/c with 18 atoms in the primitive cell, and ended within 0.03 Å of the higher symmetry of space group Fm-3m."]}, "run_times": {"this_property": ["Our DFT code, r²SCAN+U+rVV10 single point with density of states, 2 runs (18 atoms, 48 k-points, 384-point k-mesh for the density of states, spin-polarised): 41 s to 2.4 min each on 16 vCPUs.", "Of these, the runs added for the analysis of the shells (methods run: r²SCAN+U+rVV10) used 38 vCPU-minutes.", "Of these, the runs added for the analysis of the band edges (methods run: r²SCAN+U+rVV10) used 11 vCPU-minutes.", "A calculation may also rest on runs that weren't added for it."]}}